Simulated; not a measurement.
{"formula": "SrY2S4", "space_group": "Pnma", "property": "elastic stiffness", "method": {"name": "r²SCAN, from the stresses under strains of about 1% with the atoms relaxed, at 0 K", "program": "dft", "known_error": "In our tests of r²SCAN on semiconductors and insulators without moments, the bulk modulus was typically 6% from the measured one (167 crystals), and the shear modulus 4%, mostly too high (57)."}, "notes": ["The constants are the independent ones, in Voigt's notation, with x along a and y in the plane of a and b.", "The first three moduli are a polycrystal's, as Hill's means of Reuss's and Voigt's bounds, and they give the sound speeds and the Debye temperature. The hydrostatic bulk modulus is a single crystal's, in the limit of zero pressure. The minimum conductivity is Cahill's estimate of what vibrations alone would carry in the same solid fully disordered, at high temperature, and isn't the crystal's.", "An elastically stable crystal can still have unstable vibrations.", "The remaining notes are on the crystal's structure and ground state.", "The gap in r²SCAN is typically 20 to 30% too narrow, by our tests."], "values": {"bulk_modulus_GPa": 63.5, "shear_modulus_GPa": 34.1, "young_modulus_GPa": 86.7, "poisson_ratio": 0.27, "elastically_stable": true, "elastic_constants_GPa": {"C11": 89.6, "C12": 35.9, "C13": 38.3, "C22": 131, "C23": 44.9, "C33": 122, "C44": 41.2, "C55": 26.5, "C66": 31.2}, "density_g_per_cm3": 3.79, "hydrostatic_bulk_modulus_GPa": 62.3, "bulk_modulus_bounds_GPa": [62.3, 64.6], "shear_modulus_bounds_GPa": [33.4, 34.7], "universal_anisotropy_index": 0.22, "bulk_over_shear_modulus": 1.86, "young_moduli_along_x_y_z_GPa": [73.4, 109, 98.2], "linear_compressibilities_along_x_y_z_per_TPa": [7.71, 4.04, 4.29], "longitudinal_sound_speed_km_per_s": 5.36, "transverse_sound_speed_km_per_s": 3.0, "mean_sound_speed_km_per_s": 3.34, "debye_temperature_K": 341, "minimum_lattice_thermal_conductivity_W_per_m_K": 0.75}, "measured": ["Measured: density 3.82 g/cm³ (orthorhombic, X-ray density)."], "structure": {"cell": {"a": 12.039, "b": 3.992, "c": 14.347}, "sites": [["Sr", "4c", 0.2419, 0.25, 0.162], ["Y", "4c", 0.0666, 0.25, 0.3894], ["Y", "4c", 0.0817, 0.25, 0.8994], ["S", "4c", 0.0866, 0.25, 0.578], ["S", "4c", 0.2933, 0.25, 0.8257], ["S", "4c", 0.3707, 0.25, 0.5275], ["S", "4c", 0.4763, 0.25, 0.2842]], "relaxed_in": "r²SCAN", "starting_structure": "a calculated one from the Materials Project"}, "ground_state": {"method": "r²SCAN", "program": "dft", "energy_above_hull_meV_per_atom": 0, "magnetic_order": "none"}, "run_times": {"this_property": ["r²SCAN relaxation in a fixed cell for the elastic constants, 7 runs (28 atoms, 28 k-points): from 14 s (3 steps) to 30 s (5 steps) on 16 vCPUs (AMD EPYC), summing to 2.9 min."]}}